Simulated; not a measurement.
{"formula": "ScCo3Ru3P4", "space_group": "P-6m2", "property": "plasma frequency and Fermi velocity", "method": {"name": "r²SCAN", "program": "The DFT code and BoltzTraP2 26.3.1", "known_error": "In our tests on 28 metals, its plasma frequencies missed the measured ones by 13% in the median and were mostly too high, most of all in the magnets Fe and FeSn, at 1.7 and 2.6 times the measured."}, "notes": ["BoltzTraP2 interpolated the bands from 884 irreducible k-points. The sums over the Fermi surface are at 300 K, without spin–orbit coupling. The plasma frequency is Drude's, unscreened. All electrons are taken to have one mean free path λ, which isn't calculated. Correlations that make electrons heavier are left out.", "These are the figures of the magnetic order that is given, and can change much with that order.", "The remaining notes are on the crystal's structure and ground state.", "r²SCAN puts the magnetic metals Cr, Fe and Co too low in energy beside many of their compounds, so one that has been made can seem unstable, most of all where that element is among its competing phases.", "r²SCAN can give a metal moments that are too large, or that the real one lacks, and can choose the wrong order."], "caution": "The crystal's structure or ground state is in some doubt; see the notes after the results.", "values": {"plasma_frequency_eV": 1.65, "rms_fermi_velocity_1e5_m_per_s": 1.71, "resistivity_times_mean_free_path_1e-16_ohm_m2": 33.4, "lowest_plasma_frequency_eV": 1.21, "highest_plasma_frequency_eV": 2.29, "resistivity_times_mean_free_path_along_best_axis_1e-16_ohm_m2": 17.6, "resistivity_times_mean_free_path_along_worst_axis_1e-16_ohm_m2": 60.6}, "structure": {"cell": {"a": 6.658, "c": 3.591}, "sites": [["Sc", "1a", 0, 0, 0], ["Co", "3k", 0.1984, 0.8016, 0.5], ["Ru", "3j", 0.5309, 0.4691, 0], ["P", "1c", "1/3", "2/3", 0], ["P", "3k", 0.817, 0.183, 0.5]], "relaxed_in": "r²SCAN", "starting_structure": "a calculated one, made by putting other elements into a structure from the Materials Project or the Crystallography Open Database and relaxing it with the learned potential PET-OMat"}, "ground_state": {"method": "r²SCAN", "program": "dft", "energy_above_hull_meV_per_atom": 18, "magnetic_order": "antiferromagnetic", "kind_of_order_is_decided_in_this_method": false}, "notes_on_the_results": {"notes": ["The plasma frequency is 1.21 eV in the ab plane and 2.29 along c, with a root mean square of 1.65. On their own k-mesh, these sums have 0.45 states per eV and atom at the Fermi level.", "The resistivity times λ is 60.6 × 10⁻¹⁶ Ω m² in the ab plane and 17.6 along c, with a harmonic mean of 33.4.", "The remaining notes are on the crystal's structure and ground state.", "The magnetic order is undecided, since the lowest states are too close to rank with confidence."]}, "run_times": {"this_property": ["r²SCAN single point with band energies, 9 runs (22 atoms, 448 k-points, spin-polarised): from 93 s (bands at 60 k-points) to 3.5 min (bands at 320 k-points) on 16 vCPUs (AMD EPYC), summing to 26 min.", "BoltzTraP2, band interpolation and Boltzmann transport, 4 runs (22 atoms, 18 bands): from 4 s (60 irreducible k-points) to 9 s (884 irreducible k-points) on 4 vCPUs (AMD EPYC), summing to 22 s.", "Together these used 7.0 vCPU-hours."]}}